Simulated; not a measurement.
{"formula": "MnV2O6", "space_group": "C2/m", "property": "surface energy and band edges", "of": {"face": "(1 0 -1)", "termination": "O, with O at 0.32 Å and VO at 0.88 Å beneath it as cut"}, "method": {"name": "r²SCAN+U (U = 1.7 eV on Mn and 1 eV on V) on a slab, with HSE06 for the band edges that are marked so", "program": "dft", "known_error": "Magnets with a gap are untested, and on ten faces of other crystals ionisation energies were on average 0.8 eV too low in r²SCAN and 0.4 eV off in HSE06, and up to 1.7 and 1.1 too low. No slab in those tests had a U."}, "notes": ["The slab was started in the crystal's magnetic order, and no other was tried at the face.", "The moments are sizes, for each element's outermost atoms, however deep those lie. Each is within a sphere whose radius is about 0.4 of its atom's shortest bond, so a change in that bond at the face changes the value by that alone.", "The cut breaks 6.2 Mn–O (2.08 Å) and 6.2 V–O (2.12 Å) bonds per nm², for the two new faces together.", "With a U, the d or f electrons at a face may have several states, and no other was sought.", "The slab is bare and stoichiometric. A learned potential (PET-OMat) chose its cut and starting positions, from which r²SCAN+U relaxed it, with its middle held. A reconstruction may have been missed.", "The remaining notes are on the crystal's structure and ground state.", "In our tests on oxides of divalent Mn or Ni, the gap in r²SCAN with a U was mostly too narrow, by up to 1.8 eV.", "r²SCAN+U can choose the wrong magnetic order, or give one to a crystal that really has none."], "caution": "The crystal's structure or ground state is in some doubt; see the notes after the results.", "values": {"surface_energy_J_per_m2": 0.56, "ionisation_energy_eV": 6.37, "electron_affinity_eV": 5.08, "ionisation_energy_hse06_eV": 6.94, "electron_affinity_hse06_eV": 4.74, "gap_at_face_eV": 1.29, "tensile_surface_stress_averaged_over_directions_N_per_m": 2.5, "outer_atoms_move_out_from_slab_middle_A": {"O": -0.13}, "moment_within_spheres_of_topmost_atoms_μB": {"Mn": 4.13}, "their_moment_within_spheres_in_the_crystal_μB": {"Mn": 4.1}}, "structure": {"cell": {"a": 9.326, "b": 3.505, "c": 6.743, "beta": 112.81}, "sites": [["Mn", "2a", 0, 0, 0], ["V", "4i", 0.1894, 0, 0.6487], ["O", "4i", 0.0332, 0, 0.7129], ["O", "4i", 0.3061, 0, 0.4348], ["O", "4i", 0.344, 0, 0.8838]], "relaxed_in": "r²SCAN+U (U = 1.7 eV on Mn and 1 eV on V)", "starting_structure": "a measured one from the Crystallography Open Database", "slab": {"atoms": 54, "thickness_A": 19.0, "surface_cell": {"a": 3.51, "b": 9.15, "gamma": 90.0}}}, "ground_state": {"method": "r²SCAN+U", "program": "dft", "energy_above_hull_meV_per_atom": 0, "magnetic_order": "ferromagnetic", "kind_of_order_is_decided_in_this_method": false}, "notes_on_the_results": {"notes": ["The remaining notes are on the crystal's structure and ground state.", "The magnetic order is undecided, since the lowest states are too close to rank with confidence.", "The gap depends on the order: in r²SCAN+U and on the same k-points, another state, with opposed spins and no net moment, has a gap that is 0.28 eV wider."]}, "run_times": {"this_property": ["The learned potential PET-OMat, first guess at the structure, which DFT may not use (9 atoms): 12 s on 4 vCPUs (AMD EPYC).", "The learned potential PET-OMat, screening and relaxations of candidate slabs, 3 runs (at most 96 atoms): from 58 s (1 face) to 8.2 min (13 faces) on 16 vCPUs (AMD EPYC), summing to 10 min.", "r²SCAN+U relaxation in a fixed cell, 6 runs (spin-polarised, cell with vacuum): from 13 s (18 atoms, 25 k-points, 5 steps) to 1.7 min (81 atoms, 6 k-points, 10 steps) on 16 vCPUs (AMD EPYC), summing to 4.5 min.", "r²SCAN+U single point, 8 runs (spin-polarised, cell with vacuum): from 9 s (18 atoms, 36 k-points) to 55 s (81 atoms, 9 k-points) on 16 vCPUs (AMD EPYC), summing to 3.2 min.", "r²SCAN+U single point, 4 runs (spin-polarised): from 16 s (18 atoms, 16 k-points, cell with vacuum) to 25 s (9 atoms, 126 k-points) on 4 vCPUs (AMD EPYC), summing to 82 s.", "r²SCAN+U single point with band energies, 3 runs (spin-polarised, cell with vacuum): from 33 s (27 atoms, 36 k-points, bands at 47 k-points) to 2.0 min (81 atoms, 9 k-points, bands at 17 k-points) on 16 vCPUs (AMD EPYC), summing to 3.8 min.", "r²SCAN+U single point with band energies (9 atoms, 81 k-points, bands at 1 k-point, spin-polarised): 8 s on 4 vCPUs (AMD EPYC).", "HSE06 single point with band energies (9 atoms, 81 k-points, bands at 6 k-points, spin-polarised): 26 s on 16 vCPUs (AMD EPYC).", "HSE06 single point, 2 runs (spin-polarised, cell with vacuum): 1.9 min (36 atoms, 8 k-points) and 1.9 min (54 atoms, 4 k-points) on 16 vCPUs (AMD EPYC).", "HSE06 single point (18 atoms, 16 k-points, spin-polarised, cell with vacuum): 5.5 min on 16 vCPUs (AMD EPYC).", "Together these used 8.5 vCPU-hours.", "These runs were for 3 cuts of its faces together."]}}